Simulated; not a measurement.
{"formula": "Fe2(SeO3)3", "space_group": "P6_3/m", "property": "relaxed structure and ground state", "method": {"name": "BEEF-vdW", "program": "VASP 6.6.1", "in_general": "The crystal is relaxed with density functional theory in VASP, a plane-wave PAW code, using BEEF-vdW, a nonlocal van der Waals functional that was trained on molecules, solids and surfaces, with spin. DFT starts from a learned potential's guess (PET-MAD or PET-OMat) where that lies near the starting structure, and from the starting structure too where the guess goes far. A few collinear magnetic orders are tried wherever a moment survives, and the relaxation keeps the starting symmetry unless such an order lowers it. All this is at 0 K, for perfectly ordered crystals, without zero-point energy, spin–orbit coupling or a Hubbard U. VASP gives the energies, forces and stresses, and our own optimiser moves the atoms and the cell, with the stress corrected for the finite cutoff."}, "values": {"volume_Å3_per_atom": 15.46, "density_g_per_cm3": 3.78, "formation_energy_eV_per_atom": -0.923, "band_gap_eV": 1.28, "least_direct_gap_eV": 1.31, "magnetic_order": "antiferromagnetic", "net_spin_moment_μB_per_formula_unit": 0.0, "largest_atomic_spin_moment_μB": 3.71}, "structure": {"cell": {"a": 8.139, "c": 7.548}, "sites": [["Fe", "4f", "1/3", "2/3", 0.0444], ["Se", "6h", 0.3117, 0.0343, 0.25], ["O", "6h", 0.1213, 0.5231, 0.25], ["O", "12i", 0.1788, 0.7554, 0.5711]], "relaxed_in": "BEEF-vdW", "starting_structure": "a measured one from the Crystallography Open Database", "before_relaxation": {"space_group": "P6_3/m", "cell": {"a": 7.872, "c": 7.326}, "sites": [["Fe", "4f", "1/3", "2/3", 0.0461], ["Se", "6h", 0.3037, 0.0338, 0.25], ["O", "6h", 0.1197, 0.5204, 0.25], ["O", "12i", 0.1794, 0.7627, 0.5707]]}}, "measured": ["Measured at an unlisted temperature: a = 7.872 Å and c = 7.326 Å (Kovrugin et al., The Journal of Physical Chemistry C, 2016; COD 1542288). The relaxed volume is 10.1% larger. In the measured cell, the relaxed fractional coordinates put every atom within 0.07 Å of its measured place."], "notes_on_the_results": {"notes": ["Relaxed Fe₂(SeO₃)₃: space group P6_3/m, 28 atoms in the primitive cell, 15.46 Å³ per atom, 3.78 g/cm³", "Neighbours: Fe has 6 O (3 at 1.94 and 3 at 2.18 Å) [FeO₆ octahedron, uneven bonds, angles 75 to 101°]. Se has 3 O (2 at 1.72 and 1 at 1.75 Å) [SeO₃ trigonal pyramid]. O1 has 1 Se at 1.75 Å and 2 Fe at 2.18 Å. O2 has 1 Se at 1.72 Å and 1 Fe at 1.94 Å (Se–O–Fe 144°). The shortest Fe–Fe distance is 3.10 Å.", "Formation energy: −0.923 eV per atom, from ferromagnetic bcc Fe (space group Im-3m), trigonal Se (space group P3_121) and O₂ molecules.", "Magnetism: antiferromagnetic, with no net moment. Spins are opposed in all of the Fe–Fe pairs at 3.10 Å and in all at 4.44 Å. The spins form alternating (111) layers, 1.8 Å apart. The moments within atomic spheres, whose radii are about 0.4 of each atom's shortest bond and so grow with it, are Fe ±3.71, O2 ±0.11 μB.", "This is the lowest state found from ten collinear starts. On the structure relaxed from parallel spins, rougher runs with fewer k-points give the states these energies in meV per Fe, by the share of Fe–Fe pairs that are opposed: this order (all at 3.09 Å and none at 4.74 Å), −62; all at 3.09 Å and 1/3 at 4.74 Å, −58; all at 3.09 Å and 2/3 at 4.74 Å, −53; all at 3.09 Å and all at 4.74 Å, −48; parallel, 0. With each relaxed and with the full k-points, this state lies 63 meV per Fe below parallel spins. The list leaves out further states, from −35 up.", "Band gap (BEEF-vdW): 1.28 eV, indirect, from a point near k = (0.27, 0.13, 0.11) to Γ. The least direct gap is 1.31 eV, at a point near k = (0.13, 0.09, 0.14). Here k is in the reciprocal axes of the conventional cell."]}, "run_times": {"this_calculation": ["The learned potential PET-OMat, first guess at the structure, which DFT may not use (28 atoms): 10 s on 4 vCPUs (AMD EPYC).", "VASP, BEEF-vdW single point, 14 runs: from 2.4 min (28 atoms, 3×3×3 k-mesh, spin-polarised, light settings) to 24 min (56 atoms, 24 k-points, spin-polarised, light settings) on 32 vCPUs, summing to 98 min.", "The learned potential PET-OMat, finite-difference Hessian to precondition DFT's relaxation, 2 runs (28 atoms): 8 to 9 s each on 4 vCPUs.", "VASP, BEEF-vdW relaxation, 2 runs (28 atoms, 3×3×3 k-mesh, spin-polarised, 4 steps): 11 min each on 32 vCPUs (AMD EPYC).", "VASP, BEEF-vdW single point with band energies (28 atoms, 4×4×4 k-mesh, bands at 180 k-points, spin-polarised): 76 min on 32 vCPUs (AMD EPYC).", "Together these used 105 vCPU-hours."]}}